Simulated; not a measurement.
{"formula": "Y2SiO5", "space_group": "C2/c", "property": "relaxed structure and ground state", "method": {"name": "HSEsol", "program": "dft", "in_general": "The crystal is relaxed with density functional theory in a plane-wave PAW code, using HSEsol, a hybrid of PBEsol with a quarter of exact exchange at short range, with spin. DFT starts from a learned potential's guess (PET-MAD or PET-OMat) where that lies near the starting structure, and from the starting structure too where the guess goes far. A few collinear magnetic orders are tried wherever a moment survives, and the relaxation keeps the starting symmetry unless such an order lowers it. All this is at 0 K, for perfectly ordered crystals, without zero-point energy, spin–orbit coupling, a Hubbard U or long-range dispersion forces. Here r²SCAN relaxes each crystal first and searches its magnetic orders. HSEsol then relaxes it again on a coarser k-mesh, and its energy is corrected to the usual mesh by the change that r²SCAN shows between the two. In HSE06, where we tested it, that leaves an error of about 2 meV per atom in an insulator, and up to 20 in a metal. Where both functionals give a crystal no moments and a gap of over 0.15 eV, and r²SCAN shows that the coarser mesh displaces its structure, that is corrected in the same way.", "caveats": ["HSEsol keeps HSE06's screening length, which HSE06's authors chose partly by its agreement with 13 solids' measured band gaps, and this crystal may have been among them."]}, "structure": {"cell": {"a": 14.333, "b": 6.685, "c": 10.336, "beta": 122.23}, "sites": [["Y", "8f", 0.0362, 0.2442, 0.4648], ["Y", "8f", 0.1413, 0.1228, 0.8353], ["Si", "8f", 0.1818, 0.4096, 0.3072], ["O", "8f", 0.0174, 0.0946, 0.897], ["O", "8f", 0.0899, 0.4974, 0.1402], ["O", "8f", 0.1188, 0.2136, 0.3205], ["O", "8f", 0.2028, 0.1473, 0.6748], ["O", "8f", 0.201, 0.4305, 0.9369]], "relaxed_in": "HSEsol", "starting_structure": "a measured one from the Crystallography Open Database", "before_relaxation": {"space_group": "C2/c", "cell": {"a": 14.402, "b": 6.721, "c": 10.41, "beta": 122.2}, "sites": [["Y", "8f", 0.037, 0.243, 0.466], ["Y", "8f", 0.141, 0.122, 0.835], ["Si", "8f", 0.181, 0.407, 0.308], ["O", "8f", 0.015, 0.102, 0.897], ["O", "8f", 0.089, 0.498, 0.143], ["O", "8f", 0.118, 0.213, 0.318], ["O", "8f", 0.202, 0.157, 0.67], ["O", "8f", 0.203, 0.429, 0.94]]}}, "values": {"volume_Å3_per_atom": 13.09, "density_g_per_cm3": 4.53, "formation_energy_eV_per_atom": -3.607, "band_gap_eV": 6.46, "least_direct_gap_eV": 6.46, "magnetic_order": "none"}, "measured": ["Measured at an unlisted temperature: a = 14.402 Å, b = 6.721 Å, c = 10.410 Å and β = 122.20° (Kristallografiya 15, 926, 1970; COD 1542007). The relaxed volume is 1.8% smaller. In the measured cell, the relaxed fractional coordinates put every atom within 0.08 Å of its measured place."], "notes_on_the_results": {"notes": ["Relaxed Y₂SiO₅: space group C2/c, 32 atoms in the primitive cell, 13.09 Å³ per atom, 4.53 g/cm³", "Neighbours: Y1 has 7 O at 2.19 to 2.59 Å [1 more O at 3.33 Å]. Y2 has 6 O (1 at 2.19, 3 at 2.26 and 2 at 2.27 Å). Si has 4 O (1 at 1.61, 2 at 1.62 and 1 at 1.64 Å) [SiO₄ tetrahedron, angles 102 to 114°]. O1 has 4 Y (2 at 2.19, 1 at 2.27 and 1 at 2.34 Å). O2, O4 and O5 have 1 Si at 1.61 to 1.62 Å and 2 Y at 2.26 to 2.32 Å. O3 has 1 Si at 1.64 Å and 3 Y (1 at 2.27, 1 at 2.36 and 1 at 2.59 Å). The shortest Y–Si distance is 3.09 Å, Y–Y 3.38 Å and Si–Si 3.99 Å.", "Formation energy: −3.607 eV per atom, from hcp Y (space group P6_3/mmc, ferromagnetic in the lowest state that our search found in HSEsol, unlike the real metal), Si (space group Fd-3m) and O₂ molecules.", "Magnetism: no moments.", "r²SCAN had relaxed the crystal to 13.40 Å³ per atom.", "Band gap (HSEsol): 6.46 eV, direct, at Γ. On this structure r²SCAN's gap is 5.54 eV, and direct."]}, "run_times": {"this_calculation": ["The learned potential PET-MAD, first guess at the structure, which DFT may not use (32 atoms): 14 s on 4 vCPUs (Intel Xeon).", "r²SCAN single point, 2 runs (32 atoms): 14 s (30 k-points, spin-polarised) and 14 s (108 k-points) on 16 vCPUs (AMD EPYC).", "r²SCAN single point, 2 runs (32 atoms): 13 s (12 k-points) and 31 s (108 k-points) on 4 vCPUs (Intel Xeon).", "r²SCAN relaxation (32 atoms, 30 k-points, 6 steps): 27 s on 16 vCPUs (AMD EPYC).", "HSEsol relaxation (32 atoms, 12 k-points, 7 steps): 5.9 min on 16 vCPUs (AMD EPYC).", "r²SCAN single point with band energies, 2 runs (32 atoms, 30 k-points): 8 s (bands at 21 k-points) and 13 s (bands at 65 k-points) on 16 vCPUs (AMD EPYC).", "HSEsol single point with band energies (32 atoms, 16 k-points, bands at 1 k-point): 85 s on 16 vCPUs (Intel Xeon).", "Together these used 2.4 vCPU-hours."]}}